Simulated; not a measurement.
{"formula": "SnAsSe3", "space_group": "P6_3mc", "property": "phonon spectrum", "method": {"name": "harmonic phonons by finite displacements in r²SCAN+rVV10", "program": "Our DFT code for the forces and phonopy 4.13 for the interpolation, with our own scripts for the force constants and sums", "known_error": "In our tests of r²SCAN, 11 of 136 crystals with a measured structure had an imaginary mode, and in 7 crystals whose lowest mode was at 20i to 73i cm⁻¹, VASP's lay within 9 cm⁻¹ of it."}, "notes": ["The force constants are from frozen waves at 4 distinct wavevectors, on a superlattice that is at least 7 Å across.", "The electrons are smeared by 0.15 eV, which weakens any anomaly that comes from the Fermi surface.", "The zone's boundary is listed only where a wave doubles the cell.", "In a metal an imaginary mode can depend on the functional: in our test on a compound without moments, one of about 70i cm⁻¹ in r²SCAN was a real 75 in PBEsol.", "The k-points can move a metal's low modes far: in our tests a denser mesh raised one by half in one metal, and made a large imaginary one real in another.", "The dispersion's lines are in the reciprocal axes of the conventional cell, and run from Γ up to the wave that doubles the primitive cell. A point with * is interpolated, which is least sure for the lowest branches, and can make a real mode imaginary. On a superlattice under 10 Å across, a low mode with * can be off by half or more, as one was in our test of HfVGe.", "A negative frequency is an imaginary one.", "The values leave out spin–orbit coupling."], "caution": "Some of these results are doubtful; see the notes after them.", "structure": {"cell": {"a": 3.86, "c": 18.965}, "sites": [["Sn", "2a", 0, 0, 0], ["As", "2b", "1/3", "2/3", 0.1916], ["Se", "2a", 0, 0, 0.2663], ["Se", "2b", "1/3", "2/3", 0.6], ["Se", "2b", "1/3", "2/3", 0.9182]], "relaxed_in": "r²SCAN+rVV10", "starting_structure": "a calculated one from the Alexandria database"}, "values": {"has_imaginary_modes": true, "most_imaginary_frequency_cm-1": -79, "most_imaginary_at": "M", "highest_frequency_cm-1": 227, "optical_frequencies_at_gamma_cm-1": [18, 18, 35, 47, 47, 48, 48, 78, 78, 78, 78, 85, 94, 133, 133, 134, 134, 135, 142, 149, 149, 151, 151, 208, 212, 226, 227], "frequencies_at_zone_boundary_cm-1": {"M": [-79, -64, 34, 45, 60, 60, 62, 63, 81, 85, 86, 86, 90, 97, 112, 112, 130, 132, 132, 134, 142, 142, 149, 149, 152, 153, 180, 180, 204, 206], "L": [-71, -71, 40, 40, 61, 61, 61, 61, 83, 83, 86, 86, 93, 93, 112, 112, 131, 131, 133, 133, 142, 142, 149, 149, 152, 152, 180, 180, 205, 205], "A": [12, 12, 12, 12, 23, 23, 48, 48, 48, 48, 77, 77, 77, 77, 90, 90, 134, 134, 134, 134, 138, 138, 150, 150, 150, 150, 210, 210, 226, 226]}, "dispersion_cm-1": {"(ζ, 0, 0)": {"ζ = 0": [0, 0, 0, 18, 18, 35, 47, 47, 48, 48, 77, 77, 78, 78, 85, 94, 133, 133, 134, 134, 135, 142, 149, 149, 151, 151, 208, 212, 226, 227], "ζ = 1/4*": [20, 28, 46, 48, 49, 55, 55, 58, 80, 84, 90, 92, 93, 96, 119, 119, 120, 121, 126, 130, 130, 131, 148, 148, 161, 162, 187, 189, 198, 201], "ζ = 1/2": [-79, -64, 34, 45, 60, 60, 62, 63, 81, 85, 86, 86, 90, 97, 112, 112, 130, 132, 132, 134, 142, 142, 149, 149, 152, 153, 180, 180, 204, 206]}, "(ζ, ζ, 0)": {"ζ = 0": [0, 0, 0, 18, 18, 35, 47, 47, 48, 48, 77, 77, 78, 78, 85, 94, 133, 133, 134, 134, 135, 142, 149, 149, 151, 151, 208, 212, 226, 227], "ζ = 1/3*": [-63, -63, 51, 54, 76, 76, 82, 84, 86, 86, 96, 96, 105, 105, 119, 121, 127, 127, 131, 131, 139, 139, 151, 151, 158, 159, 159, 161, 184, 184], "ζ = 1/2": [-79, -64, 34, 45, 60, 60, 62, 63, 81, 85, 86, 86, 90, 97, 112, 112, 130, 132, 132, 134, 142, 142, 149, 149, 152, 153, 180, 180, 204, 206]}, "(0, 0, ζ)": {"ζ = 0": [0, 0, 0, 18, 18, 35, 47, 47, 48, 48, 77, 77, 78, 78, 85, 94, 133, 133, 134, 134, 135, 142, 149, 149, 151, 151, 208, 212, 226, 227], "ζ = 1/4*": [7, 7, 12, 16, 16, 31, 47, 47, 48, 48, 77, 77, 78, 78, 87, 93, 133, 133, 134, 134, 136, 141, 150, 150, 151, 151, 209, 211, 226, 227], "ζ = 1/2": [12, 12, 12, 12, 23, 23, 48, 48, 48, 48, 77, 77, 77, 77, 90, 90, 134, 134, 134, 134, 138, 138, 150, 150, 150, 150, 210, 210, 226, 226]}}, "density_of_states": {"bin_width_cm-1": 20, "percent_of_modes": [1, 2, 11, 10, 17, 8, 20, 12, 6, 6, 3, 0], "percent_imaginary": 5.0}, "mean_frequency_cm-1": null, "zero_point_energy_meV_per_atom": null, "vibrational_entropy_J_per_K_mol_atoms": null, "isochoric_heat_capacity_J_per_K_mol_atoms": null}, "ground_state": {"method": "r²SCAN+rVV10", "program": "our DFT code", "energy_above_hull_meV_per_atom": 81, "magnetic_order": "none"}, "notes_on_the_results": {"notes": ["The imaginary modes weren't calculated again with more k-points, although too few can make one where the bands are steep.", "There are imaginary modes at 2 of the 4 wavevectors that were calculated. The lowest calculated mode is 79i cm⁻¹ at M. It has 63% of its kinetic energy on As and 32% on Se. As moves furthest. So the crystal, as calculated, would distort at 0 K, unless zero-point motion prevents it. Heat can make such a structure stable, which harmonic phonons can't show.", "The sums over the modes don't count as values, since they need every mode to be real. With every imaginary mode, which is 5.0% of all, taken as a real one of the same size, the sums over the zone give a mean frequency of 112 cm⁻¹, a zero-point energy of 20.8 meV per atom, and at 298 K an entropy of 43.3 and a heat capacity of 24.2 J/(K·mol of atoms). The lowest gap in the spectrum runs from 142 to 148 cm⁻¹."]}, "run_times": {"this_property": ["Our DFT code, r²SCAN+rVV10 single point (10 atoms, 576 k-points): 39 s on 4 vCPUs (AMD EPYC).", "Our DFT code, r²SCAN+rVV10 single point, 35 runs: from 32 s (10 atoms, 576 k-points) to 80 s (20 atoms, 288 k-points) on 16 vCPUs (AMD EPYC), summing to 31 min.", "phonopy, phonon spectrum and thermal properties from given force constants (10 atoms): 4 s on 4 vCPUs (Intel Xeon).", "phonopy, phonon density of states from given force constants (10 atoms): 1 s on 4 vCPUs (AMD EPYC).", "phonopy, phonon dispersion from given force constants (10 atoms): 3 s on 4 vCPUs (Intel Xeon).", "Together these used 8.3 vCPU-hours."]}}